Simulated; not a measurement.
{"material": "YTe on 4H-SiC(000-1)", "family": "contacts to silicon carbide", "design": {"semiconductor": "4H-SiC", "face": "(000-1)", "contact": "YTe"}, "name": "YTe on 4H-SiC(000-1)", "semiconductor": "4H-SiC", "semiconductor_face": "(000-1)", "contact": "YTe", "contact_structure": "relaxed from COD 9008769", "contact_space_group": "Fm-3m", "spin": "none, so any magnetic order is left out", "terminating_element": null, "segregated_element": null, "method": "Periodic cells of alternating semiconductor and contact, each with two interfaces and its own orientation of the contact, which takes the strain. The learned potential PET-MAD chose each cell's endings and arrangement. Our DFT code then relaxed all but the semiconductor's middle in r²SCAN (PAW, 480 eV). A barrier joins r²SCAN's Fermi level to the bulk's HSE06 band edges through the electrostatic potential in that middle, with spin–orbit coupling in the valence edge. It is the named face's, and the interface energy is the mean of that face's and the opposite one's. The interface energy is against the bulk semiconductor and the strained contact, whose strain energy is the learned potential's, at the chemical potentials given, which are in the middle of any range that is left free, and against the pure element for any added atoms. That with no reservoir has each cell at the potentials that favour it least, of those that the two crystals allow. A relaxation has settled once its forces are under 0.12 eV/Å and the next step promises under 0.03 eV, or once they are under 0.35 eV/Å and two steps have gained under 0.03 eV.", "check_against_measurements": {"summary": "This method failed its comparison with measurements on such contacts. Against 8 published barriers of cleanly laid or reacted contacts on bare 6H-SiC, it was 0.39 eV off (root mean square), and 0.18 eV too high on average. Seven more, on oxygen-covered 3C-SiC, were 0.71 eV too low. Over all 15, the difference between two contacts was 0.51 eV off, which is worse than the 0.41 eV of predicting none, and had the right sign in only 12 of 23 pairs that differ by 0.2 eV or more. Most compounds, and interface energies, are unchecked. The calculated gaps are 0.11 to 0.14 eV under the measured ones in Hara's thesis (Kyoto University). So these values are this method's, and aren't known to be a real contact's.", "properties": {}}, "notes": ["on this polar face the barrier is rough, as the potential's slope in the semiconductor's middle is followed in a straight line to the face", "every interface is clean and at 0 K; the search lets the outer 3 to 4 Å of each crystal mix, which for a reactive metal can take up most or all of the contact, as that may be only 11 Å thick", "the search is short and can miss the lowest arrangement, and the barriers have no image lowering or band bending", "the k-mesh is shifted to leave out the zone's centre, so states at a band's very edge aren't sampled; a negative barrier means that the Fermi level lies in the band, and its size is rough", "VASP supplied the band edges' small steps from the k-mesh to the true extrema, and the spin–orbit shift", "the search could add or remove outer atoms, so the element that meets the contact needn't be the one that usually ends this face"], "caution": "Some of these results are doubtful; see the notes after them.", "electron_barrier_eV": 2.48, "hole_barrier_eV": 0.66, "hse06_band_gap_eV": 3.14, "interface_energy_J_per_m2": 1.46, "interface_energy_with_no_reservoir_J_per_m2": 1.69, "values_are": "means over the cells", "cells_without_a_result": 0, "barrier_standard_error_eV": 0.23, "barrier_standard_error_is": "from these cells' scatter", "chemical_potentials_against_the_elements_eV": {"Si": -0.36, "C": -0.36, "Y": -1.54, "Te": -1.54}, "cells": [{"contact_face": "(111)", "contact_strains_percent": [5.8, 5.8], "area_angstrom2": 73.7, "formula": "C81Si82Te16Y16", "electron_barrier_eV": 2.24, "hole_barrier_eV": 0.89, "interface_energy_J_per_m2": 1.43, "rough_electron_barrier_at_the_opposite_face_eV": 0.69, "k_mesh": [4, 4, 1], "largest_force_eV_per_angstrom": 0.094, "relaxation_settled": true, "thickest_mixed_layer_angstrom": 0.0, "contact_atoms": 32, "contact_atoms_over_3.6_angstrom_from_the_semiconductors": 21, "structure_from_the_learned_potential": {"lattice_angstrom": [[9.227, 0.0, 0.0], [4.614, 7.991, 0.0], [3.761, 2.601, 37.038]], "species": ["Y", "Y", "Y", "Te", "Te", "Te", "Te", "Y", "Si", "Si", "Si", "Si", "Si", "Si", "Si", "Si", "Si", "Si", "C", "C", "C", "C", "C", "C", "C", "C", "C", "Si", "Si", "Si", "Si", "Si", "Si", "Si", "Si", "Si", "C", "C", "C", "C", "C", "C", "C", "C", "C", "Si", "Si", "Si", "Si", "Si", "Si", "Si", "Si", "Si", "C", "C", "C", "C", "C", "C", "C", "C", "C", "Si", "Si", "Si", "Si", "Si", "Si", "Si", "Si", "Si", "C", "C", "C", "C", "C", "C", "C", "C", "C", "Si", "Si", "Si", "Si", "Si", "Si", "Si", "Si", "Si", "C", "C", "C", "C", "C", "C", "C", "C", "C", "Si", "Si", "Si", "Si", "Si", "Si", "Si", "Si", "Si", "C", "C", "C", "C", "C", "C", "C", "C", "C", "Si", "Si", "Si", "Si", "Si", "Si", "Si", "Si", "Si", "C", "C", "C", "C", "C", "C", "C", "C", "C", "Si", "Si", "Si", "Si", "Si", "Si", "Si", "Si", "Si", "C", "C", "C", "C", "C", "C", "C", "C", "C", "Si", "Si", "Si", "Si", "Si", "Si", "Si", "Si", "Si", "C", "C", "C", "C", "C", "C", "C", "C", "C", "Y", "Y", "Y", "Y", "Te", "Te", "Te", "Te", "Y", "Y", "Y", "Y", "Te", "Te", "Te", "Te", "Y", "Y", "Y", "Y", "Te", "Te", "Te", "Te"], "cartesian_positions_angstrom": [[3.128, 3.892, -15.054], [5.82, 0.077, -14.221], [0.312, 0.002, -14.037], [5.06, 2.805, -12.981], [10.354, 2.766, -13.006], [7.721, 7.479, -12.934], [12.22, 5.906, -12.952], [7.712, 4.418, -12.954], [7.63, 1.042, -12.185], [9.168, 5.301, -10.48], [6.212, 5.305, -10.492], [6.229, 0.057, -10.385], [9.154, 0.047, -10.412], [4.648, 2.681, -10.387], [10.737, 2.677, -10.401], [12.297, 5.388, -10.385], [7.696, 7.936, -10.35], [7.688, 2.592, -10.287], [3.075, 3.572, -9.902], [1.539, 0.892, -9.858], [4.616, 0.897, -9.847], [4.631, 6.226, -9.843], [10.742, 6.232, -9.835], [6.155, 3.54, -9.752], [9.229, 3.533, -9.755], [7.688, 6.204, -9.723], [7.7, 0.877, -9.546], [4.617, 6.224, -7.905], [10.76, 6.226, -7.901], [3.075, 3.564, -7.907], [1.53, 0.89, -7.893], [4.623, 0.892, -7.888], [7.689, 6.21, -7.862], [9.228, 3.547, -7.861], [6.153, 3.548, -7.859], [7.694, 0.88, -7.738], [3.076, 1.783, -7.304], [10.768, 4.447, -7.288], [4.61, 4.446, -7.288], [9.229, 7.112, -7.269], [6.147, 7.111, -7.271], [7.69, 4.435, -7.246], [12.304, 7.074, -7.236], [9.25, 1.781, -7.222], [6.134, 1.78, -7.224], [6.142, 1.78, -5.333], [7.69, 4.44, -5.346], [9.229, 7.107, -5.356], [9.24, 1.78, -5.333], [10.767, 4.444, -5.363], [12.304, 7.088, -5.342], [3.076, 1.779, -5.366], [4.612, 4.444, -5.363], [6.15, 7.106, -5.357], [7.69, 0.885, -4.727], [9.232, 3.557, -4.724], [10.761, 6.214, -4.726], [1.546, 0.888, -4.726], [3.076, 3.553, -4.739], [4.618, 6.213, -4.726], [4.606, 0.888, -4.726], [6.148, 3.556, -4.725], [7.689, 6.219, -4.732], [7.69, 0.888, -2.832], [9.227, 3.552, -2.832], [10.765, 6.215, -2.832], [1.538, 0.888, -2.832], [3.076, 3.552, -2.832], [4.614, 6.215, -2.832], [4.614, 0.888, -2.832], [6.152, 3.552, -2.832], [7.69, 6.215, -2.832], [0.0, 0.0, -2.209], [1.538, 2.664, -2.209], [3.076, 5.327, -2.209], [3.076, 0.0, -2.209], [4.614, 2.664, -2.209], [6.152, 5.327, -2.209], [6.152, 0.0, -2.209], [7.69, 2.664, -2.209], [9.227, 5.327, -2.209], [0.0, 0.0, -0.315], [1.538, 2.664, -0.315], [3.076, 5.327, -0.315], [3.076, 0.0, -0.315], [4.614, 2.664, -0.315], [6.152, 5.327, -0.315], [6.152, 0.0, -0.315], [7.69, 2.664, -0.315], [9.227, 5.327, -0.315], [7.69, 0.888, 0.315], [9.227, 3.552, 0.315], [10.765, 6.215, 0.315], [1.538, 0.888, 0.315], [3.076, 3.552, 0.315], [4.614, 6.215, 0.315], [4.614, 0.888, 0.315], [6.152, 3.552, 0.315], [7.69, 6.215, 0.315], [7.69, 0.888, 2.203], [9.227, 3.552, 2.203], [10.765, 6.215, 2.203], [1.538, 0.888, 2.203], [3.076, 3.552, 2.203], [4.614, 6.215, 2.203], [4.614, 0.888, 2.203], [6.152, 3.552, 2.203], [7.69, 6.215, 2.203], [6.152, 1.776, 2.826], [7.69, 4.44, 2.826], [9.227, 7.103, 2.826], [9.227, 1.776, 2.826], [10.765, 4.44, 2.826], [12.303, 7.103, 2.826], [3.076, 1.776, 2.826], [4.614, 4.44, 2.826], [6.152, 7.103, 2.826], [6.154, 1.774, 4.721], [7.697, 4.443, 4.727], [9.227, 7.094, 4.727], [9.228, 1.779, 4.73], [10.758, 4.444, 4.727], [12.3, 7.101, 4.73], [3.074, 1.774, 4.721], [4.614, 4.441, 4.721], [6.155, 7.101, 4.73], [7.69, 0.887, 5.356], [9.227, 3.552, 5.37], [10.764, 6.214, 5.37], [1.538, 0.887, 5.356], [3.068, 3.555, 5.336], [4.614, 6.215, 5.356], [4.614, 0.878, 5.337], [6.159, 3.555, 5.337], [7.69, 6.214, 5.37], [6.166, 3.558, 7.217], [3.059, 3.558, 7.217], [4.612, 0.866, 7.217], [1.539, 0.886, 7.25], [7.687, 0.886, 7.25], [4.613, 6.21, 7.25], [9.226, 3.556, 7.281], [7.695, 6.208, 7.282], [10.758, 6.209, 7.281], [4.613, 2.66, 7.738], [-0.0, -0.004, 7.867], [3.085, 5.321, 7.873], [6.14, 5.322, 7.873], [3.072, 0.007, 7.873], [6.154, 0.008, 7.873], [7.681, 2.652, 7.874], [1.544, 2.653, 7.872], [9.227, 5.324, 7.908], [4.615, 2.66, 9.567], [-0.001, -0.003, 9.773], [7.64, 2.666, 9.79], [1.585, 2.666, 9.788], [3.094, 5.28, 9.789], [6.122, 0.037, 9.791], [3.105, 0.036, 9.791], [6.132, 5.278, 9.79], [9.227, 5.325, 9.881], [9.227, 3.52, 10.375], [7.665, 6.226, 10.377], [10.789, 6.226, 10.377], [3.133, 3.515, 10.385], [4.613, 0.954, 10.388], [6.093, 3.515, 10.388], [1.515, 0.873, 10.49], [4.613, 6.238, 10.49], [7.712, 0.872, 10.491], [12.035, 6.942, 12.153], [9.232, 2.09, 12.156], [6.421, 6.942, 12.153], [4.6, 2.675, 12.164], [9.236, 5.314, 13.856], [6.821, 1.386, 14.171], [2.404, 1.359, 14.196], [4.623, 5.225, 14.205], [2.074, 4.092, 15.841], [-0.043, 0.034, 15.693], [7.175, 4.09, 15.851], [4.675, -0.282, 15.872], [4.602, 2.651, 17.29], [6.854, 6.703, 17.419], [9.266, 2.579, 17.506], [11.647, 6.614, 17.49], [9.181, 5.375, 18.992], [6.818, 1.305, 18.96], [4.724, 5.189, 19.076], [2.447, 1.307, 19.142], [2.334, 3.997, 20.769], [-0.055, 0.058, 20.751], [7.012, 3.798, 20.704], [4.73, 0.039, 20.904]]}, "structure_relaxed_in_r2scan": {"lattice_angstrom": [[9.227, 0.0, 0.0], [4.614, 7.991, 0.0], [3.686, 2.58, 37.094]], "species": ["Y", "Y", "Y", "Te", "Te", "Te", "Te", "Y", "Si", "Si", "Si", "Si", "Si", "Si", "Si", "Si", "Si", "Si", "C", "C", "C", "C", "C", "C", "C", "C", "C", "Si", "Si", "Si", "Si", "Si", "Si", "Si", "Si", "Si", "C", "C", "C", "C", "C", "C", "C", "C", "C", "Si", "Si", "Si", "Si", "Si", "Si", "Si", "Si", "Si", "C", "C", "C", "C", "C", "C", "C", "C", "C", "Si", "Si", "Si", "Si", "Si", "Si", "Si", "Si", "Si", "C", "C", "C", "C", "C", "C", "C", "C", "C", "Si", "Si", "Si", "Si", "Si", "Si", "Si", "Si", "Si", "C", "C", "C", "C", "C", "C", "C", "C", "C", "Si", "Si", "Si", "Si", "Si", "Si", "Si", "Si", "Si", "C", "C", "C", "C", "C", "C", "C", "C", "C", "Si", "Si", "Si", "Si", "Si", "Si", "Si", "Si", "Si", "C", "C", "C", "C", "C", "C", "C", "C", "C", "Si", "Si", "Si", "Si", "Si", "Si", "Si", "Si", "Si", "C", "C", "C", "C", "C", "C", "C", "C", "C", "Si", "Si", "Si", "Si", "Si", "Si", "Si", "Si", "Si", "C", "C", "C", "C", "C", "C", "C", "C", "C", "Y", "Y", "Y", "Y", "Te", "Te", "Te", "Te", "Y", "Y", "Y", "Y", "Te", "Te", "Te", "Te", "Y", "Y", "Y", "Y", "Te", "Te", "Te", "Te"], "cartesian_positions_angstrom": [[3.166, 3.934, -15.042], [5.805, 0.094, -14.272], [0.305, 0.006, -14.028], [5.117, 2.82, -12.975], [10.3, 2.804, -13.009], [7.722, 7.562, -12.896], [12.203, 5.962, -12.937], [7.707, 4.552, -13.062], [7.617, 1.048, -12.157], [9.133, 5.296, -10.522], [6.244, 5.294, -10.524], [6.217, 0.046, -10.378], [9.165, 0.033, -10.403], [4.65, 2.682, -10.376], [10.726, 2.679, -10.398], [12.295, 5.386, -10.384], [7.694, 7.944, -10.321], [7.686, 2.607, -10.306], [3.072, 3.57, -9.886], [1.535, 0.896, -9.841], [4.619, 0.9, -9.826], [4.635, 6.219, -9.851], [10.736, 6.227, -9.84], [6.154, 3.537, -9.738], [9.225, 3.536, -9.746], [7.688, 6.224, -9.7], [7.699, 0.873, -9.566], [4.623, 6.217, -7.915], [10.754, 6.222, -7.91], [3.074, 3.562, -7.903], [1.528, 0.89, -7.885], [4.624, 0.892, -7.877], [7.688, 6.213, -7.857], [9.226, 3.549, -7.865], [6.154, 3.552, -7.86], [7.695, 0.878, -7.754], [3.076, 1.783, -7.29], [10.768, 4.446, -7.279], [4.609, 4.444, -7.278], [9.231, 7.112, -7.26], [6.145, 7.111, -7.263], [7.691, 4.436, -7.244], [12.305, 7.074, -7.243], [9.244, 1.781, -7.22], [6.142, 1.78, -7.222], [6.144, 1.779, -5.337], [7.691, 4.437, -5.349], [9.23, 7.105, -5.356], [9.238, 1.778, -5.336], [10.768, 4.444, -5.362], [12.304, 7.086, -5.349], [3.077, 1.778, -5.362], [4.61, 4.442, -5.362], [6.148, 7.105, -5.358], [7.69, 0.883, -4.728], [9.232, 3.555, -4.725], [10.762, 6.214, -4.726], [1.544, 0.888, -4.726], [3.075, 3.551, -4.738], [4.617, 6.212, -4.726], [4.61, 0.887, -4.727], [6.148, 3.556, -4.726], [7.689, 6.216, -4.733], [7.69, 0.888, -2.832], [9.227, 3.552, -2.832], [10.765, 6.215, -2.832], [1.538, 0.888, -2.832], [3.076, 3.552, -2.832], [4.614, 6.215, -2.832], [4.614, 0.888, -2.832], [6.152, 3.552, -2.832], [7.69, 6.215, -2.832], [0.0, 0.0, -2.209], [1.538, 2.664, -2.209], [3.076, 5.327, -2.209], [3.076, 0.0, -2.209], [4.614, 2.664, -2.209], [6.152, 5.327, -2.209], [6.152, 0.0, -2.209], [7.69, 2.664, -2.209], [9.227, 5.327, -2.209], [0.0, 0.0, -0.315], [1.538, 2.664, -0.315], [3.076, 5.327, -0.315], [3.076, 0.0, -0.315], [4.614, 2.664, -0.315], [6.152, 5.327, -0.315], [6.152, 0.0, -0.315], [7.69, 2.664, -0.315], [9.227, 5.327, -0.315], [7.69, 0.888, 0.315], [9.227, 3.552, 0.315], [10.765, 6.215, 0.315], [1.538, 0.888, 0.315], [3.076, 3.552, 0.315], [4.614, 6.215, 0.315], [4.614, 0.888, 0.315], [6.152, 3.552, 0.315], [7.69, 6.215, 0.315], [7.69, 0.888, 2.203], [9.227, 3.552, 2.203], [10.765, 6.215, 2.203], [1.538, 0.888, 2.203], [3.076, 3.552, 2.203], [4.614, 6.215, 2.203], [4.614, 0.888, 2.203], [6.152, 3.552, 2.203], [7.69, 6.215, 2.203], [6.152, 1.776, 2.826], [7.69, 4.44, 2.826], [9.227, 7.103, 2.826], [9.227, 1.776, 2.826], [10.765, 4.44, 2.826], [12.303, 7.103, 2.826], [3.076, 1.776, 2.826], [4.614, 4.44, 2.826], [6.152, 7.103, 2.826], [6.154, 1.774, 4.722], [7.696, 4.444, 4.728], [9.228, 7.096, 4.728], [9.228, 1.781, 4.73], [10.759, 4.443, 4.728], [12.299, 7.102, 4.73], [3.073, 1.775, 4.722], [4.614, 4.443, 4.722], [6.156, 7.1, 4.73], [7.691, 0.888, 5.35], [9.227, 3.553, 5.368], [10.765, 6.214, 5.368], [1.537, 0.887, 5.351], [3.07, 3.556, 5.337], [4.613, 6.217, 5.351], [4.613, 0.881, 5.336], [6.158, 3.554, 5.337], [7.691, 6.216, 5.368], [6.165, 3.559, 7.222], [3.062, 3.56, 7.222], [4.614, 0.872, 7.221], [1.54, 0.89, 7.247], [7.687, 0.89, 7.246], [4.614, 6.213, 7.247], [9.228, 3.558, 7.281], [7.694, 6.212, 7.281], [10.76, 6.212, 7.281], [4.613, 2.663, 7.756], [-0.001, 0.0, 7.859], [3.087, 5.326, 7.872], [6.14, 5.325, 7.872], [3.072, 0.011, 7.871], [6.156, 0.01, 7.871], [7.682, 2.655, 7.872], [1.545, 2.655, 7.872], [9.227, 5.328, 7.905], [4.613, 2.664, 9.592], [-0.001, 0.001, 9.755], [7.632, 2.676, 9.787], [1.595, 2.677, 9.786], [3.093, 5.273, 9.786], [6.113, 0.043, 9.785], [3.115, 0.044, 9.785], [6.133, 5.272, 9.787], [9.227, 5.327, 9.864], [9.227, 3.535, 10.376], [7.675, 6.224, 10.375], [10.78, 6.225, 10.374], [3.133, 3.52, 10.396], [4.615, 0.953, 10.394], [6.095, 3.519, 10.394], [1.513, 0.874, 10.481], [4.613, 6.245, 10.481], [7.714, 0.874, 10.482], [12.03, 6.948, 12.08], [9.232, 2.093, 12.084], [6.426, 6.949, 12.079], [4.617, 2.657, 12.188], [9.257, 5.311, 13.983], [6.91, 1.358, 14.245], [2.35, 1.341, 14.223], [4.631, 5.286, 14.218], [2.184, 4.061, 15.914], [0.024, -0.032, 15.957], [7.073, 4.114, 15.888], [4.616, -0.189, 15.914], [4.588, 2.649, 17.458], [6.921, 6.671, 17.544], [9.246, 2.64, 17.575], [11.561, 6.628, 17.523], [9.217, 5.4, 19.119], [6.887, 1.249, 19.096], [4.646, 5.369, 19.14], [2.312, 1.224, 19.276], [2.312, 3.973, 20.848], [-0.188, 0.016, 20.931], [6.951, 3.835, 20.76], [4.733, 0.048, 21.03]]}}, {"contact_face": "(111)", "contact_strains_percent": [-6.7, -6.7], "area_angstrom2": 57.4, "formula": "C63Si63Te12Y14", "electron_barrier_eV": 2.71, "hole_barrier_eV": 0.43, "interface_energy_J_per_m2": 1.48, "rough_electron_barrier_at_the_opposite_face_eV": 0.91, "k_mesh": [4, 4, 1], "largest_force_eV_per_angstrom": 0.094, "relaxation_settled": true, "thickest_mixed_layer_angstrom": 0.0, "contact_atoms": 26, "contact_atoms_over_3.6_angstrom_from_the_semiconductors": 20, "structure_from_the_learned_potential": {"lattice_angstrom": [[6.152, 5.327, 0.0], [-7.689, 2.664, 0.0], [-2.672, 0.887, 36.844]], "species": ["Te", "Te", "Te", "Te", "Y", "Y", "Y", "Si", "Si", "Si", "Si", "Si", "Si", "Si", "C", "C", "C", "C", "C", "C", "C", "Si", "Si", "Si", "Si", "Si", "Si", "Si", "C", "C", "C", "C", "C", "C", "C", "Si", "Si", "Si", "Si", "Si", "Si", "Si", "C", "C", "C", "C", "C", "C", "C", "Si", "Si", "Si", "Si", "Si", "Si", "Si", "C", "C", "C", "C", "C", "C", "C", "Si", "Si", "Si", "Si", "Si", "Si", "Si", "C", "C", "C", "C", "C", "C", "C", "Si", "Si", "Si", "Si", "Si", "Si", "Si", "C", "C", "C", "C", "C", "C", "C", "Si", "Si", "Si", "Si", "Si", "Si", "Si", "C", "C", "C", "C", "C", "C", "C", "Si", "Si", "Si", "Si", "Si", "Si", "Si", "C", "C", "C", "C", "C", "C", "C", "Si", "Si", "Si", "Si", "Si", "Si", "Si", "C", "C", "C", "C", "C", "C", "C", "Y", "Y", "Y", "Te", "Te", "Te", "Te", "Y", "Y", "Y", "Y", "Te", "Te", "Te", "Te", "Y", "Y", "Y", "Y"], "cartesian_positions_angstrom": [[2.428, 2.358, -14.708], [-1.697, 3.61, -14.689], [5.446, 4.74, -14.698], [1.529, 6.246, -14.607], [0.541, 3.951, -12.743], [-2.139, 1.165, -12.749], [-6.072, 2.93, -12.734], [-1.516, 2.734, -10.417], [1.585, 2.619, -10.418], [6.087, 5.317, -10.416], [-4.518, 2.606, -10.379], [2.979, 5.283, -10.385], [0.007, 5.441, -10.379], [-3.075, 5.33, -10.391], [-6.143, 3.503, -9.82], [-1.586, 0.912, -9.82], [0.045, 3.59, -9.818], [3.08, 3.524, -9.744], [-3.047, 3.573, -9.74], [-1.566, 6.233, -9.743], [1.54, 6.218, -9.662], [-1.558, 0.901, -7.899], [-6.15, 3.533, -7.898], [0.019, 3.568, -7.897], [1.538, 6.218, -7.817], [3.077, 3.544, -7.859], [-3.066, 3.562, -7.857], [-1.548, 6.223, -7.858], [-0.0, 1.779, -7.3], [-4.619, 4.431, -7.258], [-1.525, 4.444, -7.257], [4.606, 4.454, -7.258], [-0.011, 7.106, -7.241], [1.544, 4.433, -7.24], [-3.072, 1.789, -7.241], [0.0, 1.778, -5.373], [1.538, 4.436, -5.347], [-4.616, 4.438, -5.354], [4.612, 4.445, -5.354], [-3.07, 1.781, -5.347], [-1.533, 4.442, -5.354], [-0.005, 7.108, -5.347], [-6.155, 3.556, -4.726], [3.078, 3.551, -4.723], [-3.074, 3.556, -4.723], [-1.541, 6.217, -4.723], [-1.534, 0.891, -4.726], [-0.0, 3.549, -4.726], [1.538, 6.217, -4.724], [-6.152, 3.552, -2.832], [3.076, 3.552, -2.832], [-3.076, 3.552, -2.832], [-1.538, 6.215, -2.832], [-1.538, 0.888, -2.832], [0.0, 3.552, -2.832], [1.538, 6.215, -2.832], [-4.614, 2.664, -2.209], [-3.076, 5.327, -2.209], [-1.538, 2.664, -2.209], [0.0, 5.327, -2.209], [0.0, 0.0, -2.209], [1.538, 2.664, -2.209], [3.076, 5.327, -2.209], [-4.614, 2.664, -0.315], [-3.076, 5.327, -0.315], [-1.538, 2.664, -0.315], [0.0, 5.327, -0.315], [0.0, 0.0, -0.315], [1.538, 2.664, -0.315], [3.076, 5.327, -0.315], [-6.152, 3.552, 0.315], [3.076, 3.552, 0.315], [-3.076, 3.552, 0.315], [-1.538, 6.215, 0.315], [-1.538, 0.888, 0.315], [0.0, 3.552, 0.315], [1.538, 6.215, 0.315], [-6.152, 3.552, 2.203], [3.076, 3.552, 2.203], [-3.076, 3.552, 2.203], [-1.538, 6.215, 2.203], [-1.538, 0.888, 2.203], [0.0, 3.552, 2.203], [1.538, 6.215, 2.203], [0.0, 1.776, 2.826], [1.538, 4.44, 2.826], [-4.614, 4.44, 2.826], [4.614, 4.44, 2.826], [-3.076, 1.776, 2.826], [-1.538, 4.44, 2.826], [0.0, 7.103, 2.826], [0.004, 1.774, 4.728], [1.535, 4.438, 4.724], [-4.616, 4.43, 4.725], [4.615, 4.44, 4.726], [-3.07, 1.776, 4.726], [-1.539, 4.443, 4.73], [-0.005, 7.105, 4.727], [-6.153, 3.547, 5.367], [3.075, 3.542, 5.339], [-3.075, 3.551, 5.358], [-1.542, 6.218, 5.362], [-1.531, 0.889, 5.356], [-0.004, 3.55, 5.355], [1.537, 6.219, 5.341], [3.071, 3.526, 7.22], [1.538, 6.222, 7.224], [-0.011, 3.551, 7.25], [-3.075, 3.548, 7.255], [-1.514, 0.884, 7.256], [-1.541, 6.23, 7.267], [-6.162, 3.54, 7.278], [3.079, 5.308, 7.782], [0.006, 5.332, 7.834], [1.532, 2.666, 7.852], [-3.082, 5.32, 7.872], [-4.603, 2.663, 7.876], [-1.551, 2.662, 7.884], [-1.538, 7.988, 7.919], [3.087, 5.274, 9.633], [0.05, 5.352, 9.728], [1.478, 2.684, 9.758], [-3.058, 5.375, 9.784], [-4.613, 2.635, 9.795], [-1.561, 2.616, 9.812], [-7.681, 2.656, 9.924], [1.59, 6.184, 10.359], [-0.032, 3.566, 10.374], [-1.59, 0.85, 10.401], [-6.126, 3.577, 10.408], [-1.497, 6.182, 10.415], [3.049, 3.561, 10.423], [-3.079, 3.58, 10.521], [-4.79, 4.467, 12.074], [-1.249, 4.528, 12.076], [3.055, 5.905, 12.219], [4.323, 3.91, 14.264], [-2.709, 2.763, 14.368], [0.516, 5.403, 14.422], [1.08, 1.298, 14.494], [-0.336, 3.156, 16.307], [-4.26, 4.519, 16.344], [2.804, 5.723, 16.294], [-1.155, 7.082, 16.368], [1.924, 3.599, 18.307], [-1.903, 4.833, 18.285], [-1.149, 0.946, 18.281], [-4.909, 2.234, 18.232], [-2.678, 2.682, 20.375], [1.156, 1.304, 20.173], [0.392, 5.432, 20.211], [4.305, 3.981, 20.172]]}, "structure_relaxed_in_r2scan": {"lattice_angstrom": [[6.152, 5.327, 0.0], [-7.689, 2.664, 0.0], [-2.644, 0.881, 36.879]], "species": ["Te", "Te", "Te", "Te", "Y", "Y", "Y", "Si", "Si", "Si", "Si", "Si", "Si", "Si", "C", "C", "C", "C", "C", "C", "C", "Si", "Si", "Si", "Si", "Si", "Si", "Si", "C", "C", "C", "C", "C", "C", "C", "Si", "Si", "Si", "Si", "Si", "Si", "Si", "C", "C", "C", "C", "C", "C", "C", "Si", "Si", "Si", "Si", "Si", "Si", "Si", "C", "C", "C", "C", "C", "C", "C", "Si", "Si", "Si", "Si", "Si", "Si", "Si", "C", "C", "C", "C", "C", "C", "C", "Si", "Si", "Si", "Si", "Si", "Si", "Si", "C", "C", "C", "C", "C", "C", "C", "Si", "Si", "Si", "Si", "Si", "Si", "Si", "C", "C", "C", "C", "C", "C", "C", "Si", "Si", "Si", "Si", "Si", "Si", "Si", "C", "C", "C", "C", "C", "C", "C", "Si", "Si", "Si", "Si", "Si", "Si", "Si", "C", "C", "C", "C", "C", "C", "C", "Y", "Y", "Y", "Te", "Te", "Te", "Te", "Y", "Y", "Y", "Y", "Te", "Te", "Te", "Te", "Y", "Y", "Y", "Y"], "cartesian_positions_angstrom": [[2.41, 2.328, -14.735], [-1.654, 3.576, -14.756], [5.43, 4.769, -14.743], [1.54, 6.23, -14.649], [0.515, 3.907, -12.724], [-2.106, 1.162, -12.724], [-6.106, 2.937, -12.712], [-1.483, 2.725, -10.45], [1.559, 2.584, -10.447], [6.068, 5.345, -10.447], [-4.517, 2.585, -10.434], [2.964, 5.286, -10.436], [0.022, 5.449, -10.436], [-3.078, 5.328, -10.096], [-6.146, 3.487, -9.825], [-1.595, 0.915, -9.821], [0.051, 3.588, -9.825], [3.062, 3.52, -9.761], [-3.042, 3.559, -9.757], [-1.56, 6.24, -9.76], [1.539, 6.216, -9.662], [-1.559, 0.9, -7.913], [-6.15, 3.527, -7.914], [0.022, 3.563, -7.913], [1.539, 6.217, -7.83], [3.069, 3.545, -7.843], [-3.067, 3.552, -7.842], [-1.543, 6.224, -7.843], [0.001, 1.775, -7.304], [-4.622, 4.428, -7.256], [-1.522, 4.44, -7.258], [4.606, 4.453, -7.256], [-0.009, 7.103, -7.24], [1.542, 4.434, -7.24], [-3.071, 1.784, -7.239], [0.0, 1.777, -5.374], [1.539, 4.436, -5.345], [-4.621, 4.432, -5.349], [4.611, 4.45, -5.348], [-3.073, 1.779, -5.345], [-1.527, 4.438, -5.35], [-0.004, 7.105, -5.345], [-6.159, 3.551, -4.73], [3.078, 3.549, -4.73], [-3.074, 3.556, -4.73], [-1.541, 6.215, -4.73], [-1.535, 0.895, -4.73], [0.004, 3.547, -4.73], [1.538, 6.216, -4.726], [-6.152, 3.552, -2.832], [3.076, 3.552, -2.832], [-3.076, 3.552, -2.832], [-1.538, 6.215, -2.832], [-1.538, 0.888, -2.832], [0.0, 3.552, -2.832], [1.538, 6.215, -2.832], [-4.614, 2.664, -2.209], [-3.076, 5.327, -2.209], [-1.538, 2.664, -2.209], [0.0, 5.327, -2.209], [0.0, 0.0, -2.209], [1.538, 2.664, -2.209], [3.076, 5.327, -2.209], [-4.614, 2.664, -0.315], [-3.076, 5.327, -0.315], [-1.538, 2.664, -0.315], [0.0, 5.327, -0.315], [0.0, 0.0, -0.315], [1.538, 2.664, -0.315], [3.076, 5.327, -0.315], [-6.152, 3.552, 0.315], [3.076, 3.552, 0.315], [-3.076, 3.552, 0.315], [-1.538, 6.215, 0.315], [-1.538, 0.888, 0.315], [0.0, 3.552, 0.315], [1.538, 6.215, 0.315], [-6.152, 3.552, 2.203], [3.076, 3.552, 2.203], [-3.076, 3.552, 2.203], [-1.538, 6.215, 2.203], [-1.538, 0.888, 2.203], [0.0, 3.552, 2.203], [1.538, 6.215, 2.203], [0.0, 1.776, 2.826], [1.538, 4.44, 2.826], [-4.614, 4.44, 2.826], [4.614, 4.44, 2.826], [-3.076, 1.776, 2.826], [-1.538, 4.44, 2.826], [0.0, 7.103, 2.826], [0.003, 1.775, 4.728], [1.534, 4.439, 4.725], [-4.616, 4.433, 4.727], [4.616, 4.442, 4.727], [-3.071, 1.778, 4.728], [-1.538, 4.444, 4.731], [-0.005, 7.106, 4.728], [-6.153, 3.549, 5.361], [3.076, 3.546, 5.335], [-3.074, 3.553, 5.353], [-1.542, 6.219, 5.361], [-1.532, 0.891, 5.354], [-0.003, 3.55, 5.351], [1.537, 6.22, 5.338], [3.072, 3.531, 7.218], [1.533, 6.224, 7.224], [-0.008, 3.556, 7.25], [-3.076, 3.552, 7.253], [-1.51, 0.887, 7.254], [-1.539, 6.236, 7.268], [-6.157, 3.546, 7.275], [3.079, 5.314, 7.777], [0.003, 5.334, 7.838], [1.535, 2.671, 7.855], [-3.083, 5.325, 7.868], [-4.601, 2.665, 7.874], [-1.549, 2.668, 7.878], [-1.532, 7.995, 7.919], [3.084, 5.284, 9.617], [0.051, 5.355, 9.733], [1.481, 2.69, 9.758], [-3.059, 5.383, 9.776], [-4.611, 2.626, 9.79], [-1.554, 2.612, 9.799], [-7.684, 2.655, 9.914], [1.589, 6.185, 10.36], [-0.024, 3.563, 10.381], [-1.586, 0.853, 10.399], [-6.129, 3.574, 10.403], [-1.502, 6.185, 10.42], [3.054, 3.58, 10.436], [-3.079, 3.581, 10.514], [-4.792, 4.457, 12.029], [-1.291, 4.492, 12.031], [3.067, 5.832, 12.181], [4.263, 3.921, 14.391], [-2.718, 2.705, 14.401], [0.474, 5.359, 14.454], [1.065, 1.294, 14.494], [-0.351, 3.121, 16.335], [-4.262, 4.451, 16.348], [2.754, 5.747, 16.356], [-1.134, 7.082, 16.354], [1.94, 3.56, 18.292], [-1.912, 4.841, 18.28], [-1.144, 0.903, 18.276], [-4.944, 2.222, 18.274], [-2.644, 2.651, 20.289], [1.143, 1.316, 20.173], [0.413, 5.366, 20.187], [4.294, 3.977, 20.178]]}}], "notes_on_the_results": {"notes": ["at hole barriers under 0.48 eV the Fermi level is inside r²SCAN's own valence band, whose holes may hold the barrier up", "the search could add or remove atoms at the chemical potentials given, as if from a reservoir, and the interface energy includes what that gained; had the two crystals been their only source, with pure elements left over, the same cells would give 1.69 J/m², or less if those elements reacted in turn"]}, "run_times": ["structure search with the learned potential PET-MAD, 2 runs (152 to 195 atoms): 801 to 897 s each on 16 vCPUs (AMD EPYC).", "r²SCAN relaxation in our DFT code, 2 runs (152 to 195 atoms): 211 to 245 s each on 16 vCPUs (AMD EPYC, Intel Xeon).", "r²SCAN single point in our DFT code (195 atoms): 573 s on 16 vCPUs (AMD EPYC).", "r²SCAN single point in our DFT code (152 atoms): 111 s on 16 vCPUs (AMD EPYC)."]}